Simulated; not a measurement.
{"formula": "Sc6MgPt5", "space_group": "Immm", "property": "Bader charges", "method": {"name": "r²SCAN, with Bader's analysis of the density", "program": "our DFT code", "known_error": "In our tests on over 100 crystals, our DFT code's and VASP's mean charges of an element differed by 0.01 e in the median, and by about 0.3 e at most, in perchlorates, where our DFT code's match a calculation with all the electrons."}, "notes": ["Sites are numbered by element in the order of the structure's list, and are given only where an element's atoms differ by 0.05 e or more.", "A Bader charge is not an oxidation state: in a salt it's usually smaller, and in an alloy it also counts how the atoms share the space.", "Our own script averages the atoms' charges, and gives any maximum of the density on a bond between two like atoms of a non-metal or metalloid to those atoms.", "Electrons between the atoms, as in an electride, count as an atom's unless the density has a maximum there.", "The values leave out spin–orbit coupling."], "structure": {"cell": {"a": 4.639, "b": 6.68, "c": 14.114}, "sites": [["Sc", "4g", 0, 0.2669, 0], ["Sc", "8l", 0, 0.2413, 0.3289], ["Mg", "2b", 0, 0.5, 0.5], ["Pt", "2c", 0.5, 0.5, 0], ["Pt", "4i", 0, 0, 0.1482], ["Pt", "4j", 0.5, 0, 0.3228]], "relaxed_in": "r²SCAN", "starting_structure": "a calculated one from the Alexandria database"}, "values": {"mean_charges_e": {"Sc": 1.61, "Mg": 1.4, "Pt": -2.21}, "charges_of_unlike_sites_e": {"Pt1": -2.55, "Pt2": -2.44, "Pt3": -1.82}, "mean_basin_volumes_Å3": {"Sc": 10.7, "Mg": 6.9, "Pt": 29.5}}, "ground_state": {"method": "r²SCAN", "program": "our DFT code", "energy_above_hull_meV_per_atom": 29, "magnetic_order": "none"}, "run_times": {"this_property": ["Our DFT code, r²SCAN single point with Bader charges (12 atoms, 432 k-points): 14 s on 16 vCPUs (AMD EPYC)."]}}